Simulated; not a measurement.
{"formula": "K3ErSi3O8(OH)2", "space_group": "Pnma", "property": "a calculation that gave no result", "of": {"calculation": "the study of a defect in DD-RSH-CAM", "settings": {"put": "vacancy", "on": "O"}}, "method": {"name": "the study of a defect in DD-RSH-CAM, for the crystal as relaxed in r²SCAN", "program": "VASP 6.6.1"}, "notes": ["The remaining notes are on the crystal's structure and ground state.", "Er is calculated as trivalent, with its 4f electrons held in the core, so their moment and levels are left out. Its PAW file is pslibrary's, regenerated with an added f projector that was set by agreement with VASP.", "The gap in r²SCAN is usually too narrow, but the 4f levels that are left out, above all Pr's and Tb's, can really lie inside a wide gap, and make the real one narrower still."], "structure": {"cell": {"a": 13.141, "b": 13.466, "c": 5.846}, "sites": [["K", "4c", 0.1273, 0.25, 0.0815], ["K", "8d", 0.1379, 0.0151, 0.4135], ["Er", "4c", 0.4596, 0.25, 0.9135], ["H", "8d", 0.0713, 0.0619, 0.8859], ["Si", "4c", 0.2474, 0.25, 0.5853], ["Si", "8d", 0.0986, 0.6035, 0.9126], ["O", "4c", 0.1261, 0.25, 0.5756], ["O", "4c", 0.2962, 0.25, 0.8351], ["O", "8d", 0.0313, 0.6307, 0.1354], ["O", "8d", 0.0429, 0.6305, 0.6765], ["O", "8d", 0.1305, 0.0166, 0.9133], ["O", "8d", 0.2128, 0.6532, 0.9336]], "relaxed_in": "r²SCAN", "starting_structure": "a calculated one from the Materials Project"}, "ground_state": {"method": "r²SCAN", "program": "our DFT code", "energy_above_hull_meV_per_atom": 0, "magnetic_order_without_4f_moments": "none"}, "notes_on_the_results": {"notes": ["Not enough of the hybrid's runs finished soundly to give an energy."]}, "run_times": {"this_calculation": ["Our DFT code, r²SCAN DFPT permittivity and Born charges with their ground state (76 atoms, 8 k-points): 4.3 min on 16 vCPUs (AMD EPYC).", "Our DFT code, RPA@r²SCAN dielectric matrix at one q-point with its ground state (76 atoms, 2 k-points, 4,315 empty bands, 100 eV screening cutoff): 15 min on 16 vCPUs (Intel Xeon).", "Our DFT code, DD-RSH-CAM single point (76 atoms, 6 k-points): 4.0 min on 32 vCPUs (Intel Xeon).", "Our DFT code, r²SCAN single point (76 atoms, 8 k-points): 34 s on 4 vCPUs (AMD EPYC).", "Our DFT code, HSE06 single point (76 atoms, 6 k-points): 3.7 min on 32 vCPUs (AMD EPYC).", "Our DFT code, r²SCAN single point with band energies (76 atoms, 45 k-points, bands at 4 k-points): 25 s on 16 vCPUs (AMD EPYC).", "Our DFT code, r²SCAN DFPT Γ-point phonons, permittivity and Born charges with their ground state (76 atoms, 8 k-points): 67 min on 16 vCPUs (AMD EPYC).", "pydefect, finite-size charge corrections, 8 runs: 2 to 4 s each on 4 vCPUs, summing to 25 s."]}}